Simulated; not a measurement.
{"formula": "FeAlSb6", "space_group": "C2/m", "property": "orbital make-up of the electronic states", "method": {"name": "r²SCAN+rVV10, with Löwdin's projections of the states", "program": "our DFT code", "known_error": "In our tests on 61 crystals, our DFT code and VASP agreed within 0.05 eV on a centre and 1 point on a share nine times in ten, but another choice of orbitals often changes a share by 10 to 60% of itself, and typically moves a centre by 0.1 eV, or by 0.3 for an early metal's d and 0.7 for a metal's p."}, "notes": ["Our DFT code projects the states on free atoms' orbitals, made orthogonal by Löwdin's method, and our own script averages over energy, so counts and shares are approximate.", "A shell's centre is the mean energy of the middle 80% of its filled states, over all its element's atoms, and its marks are the means around their 10% and 90% points. Its count includes its share of the bonds, so a formally empty shell has one too.", "Energies are from the Fermi level, and states are counted down to −12 eV, or −17 for Al 3p, Sb 5s and Sb 5p. A shell may have gaps between its marks, so its centre is a mean and needn't be a level. Weight in a distant band can pull a mark far out, and the centre too.", "Densities of states are of both spins, and are converged to about 5%, except beside narrow peaks and in dips. Those at the Fermi level are averaged over about 0.1 eV, so beside a steep edge they take in its tail.", "The rest of the states lies in shells that aren't named, such as most elements' outer s, or in no orbital, as between the atoms. Most metals' empty p shells aren't projected on, so their neighbours' counts and shares take in part of that weight.", "These states are calculated without spin–orbit coupling, which would split Sb 5p.", "The remaining notes are on the crystal's structure and ground state.", "r²SCAN puts the magnetic metals Cr, Fe and Co too low in energy beside many of their compounds, so one that has been made can seem unstable, most of all where that element is among its competing phases.", "r²SCAN+rVV10 can give a metal moments that are too large, or that the real one lacks, and can choose the wrong order."], "structure": {"cell": {"a": 13.221, "b": 9.381, "c": 9.424, "beta": 134.55}, "sites": [["Fe", "4e", 0.25, 0.25, 0], ["Al", "4f", 0.25, 0.25, 0.5], ["Sb", "4i", 0.146, 0, 0.2903], ["Sb", "4i", 0.1563, 0, 0.9847], ["Sb", "8j", 0.0164, 0.3423, 0.6684], ["Sb", "8j", 0.1572, 0.348, 0.1414]], "relaxed_in": "r²SCAN+rVV10", "starting_structure": "a calculated one from the Alexandria database"}, "values": {"filled_shells": {"Fe 3d": {"electrons_per_atom": 7.0, "centre_eV": -1.82, "lower_mark_eV": -3.6, "upper_mark_eV": -0.4}, "Al 3p": {"electrons_per_atom": 2.2, "centre_eV": null, "lower_mark_eV": null, "upper_mark_eV": -1.3}, "Sb 5s": {"electrons_per_atom": 1.7, "centre_eV": -9.3, "lower_mark_eV": -11.7, "upper_mark_eV": -4.6}, "Sb 5p": {"electrons_per_atom": 3.3, "centre_eV": -3.07, "lower_mark_eV": -7.2, "upper_mark_eV": -0.8}}, "states_at_the_fermi_level_per_eV_per_atom": 0.33, "mean_states_per_eV_per_atom_in_ranges_from_the_fermi_level": {"−1.5 to 0 eV": 0.63, "−0.3 to 0 eV": 0.55, "0 to 0.3 eV": 0.21, "0 to 1.5 eV": 0.38}, "shares_at_the_fermi_level_percent": {"Sb 5p": 53, "Fe 3d": 35, "Sb 5s": 5, "Al 3p": 3, "the rest": 4}, "states_at_the_fermi_level_per_eV_per_atom_of_its_element": {"Fe 3d": 0.94, "Al 3p": 0.075, "Sb 5s": 0.021, "Sb 5p": 0.24}}, "ground_state": {"method": "r²SCAN+rVV10", "program": "our DFT code", "energy_above_hull_meV_per_atom": 116, "magnetic_order": "antiferromagnetic"}, "notes_on_the_results": {"notes": ["Part of Al 3p lies far down, among the s bands, which pull its lower mark down to −10.6 eV, and can pull its centre too, which comes out at −4.77 eV, so neither is given as a value.", "Within 1.5 eV of the Fermi level the density of states, per eV and atom and averaged over about 0.1 eV, is highest (0.99) at the lower end of that range. Within 1.5 eV of the Fermi level it is lowest (0.16) at +0.25 eV."]}, "run_times": {"this_property": ["Our DFT code, r²SCAN+rVV10 single point with density of states (32 atoms, 4×4×4 k-mesh, 7×7×7 k-mesh for the density of states, spin-polarised): 16 min on 16 vCPUs (Intel Xeon)."]}}